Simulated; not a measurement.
{"stack": "GeO₂ on Ge(001)", "model": "The clean cell has 193 atoms and is 11.4 × 11.4 Å in the plane. It repeats 18 Å of Ge and 11 Å of amorphous GeO₂, with no vacuum. In the plane the Ge has r²SCAN's lattice constant (a = 5.677 Å). The film is one small, fully bonded network of about 3.6 g/cm³, which stands in for the glass. The channel's atoms with one, two and three bonds to O number 4, 4 and 0 at interface 1, and 1, 4 and 3 at interface 2. The cell is one of 48 networks that were annealed by switching bonds under a model of springs, with six H atoms on chosen sorts of site. The learned potential PET-MAD relaxed the lowest, and r²SCAN chose among eight for a low energy, a clean gap, a small field in the channel and a usual density. The cell was aged until 47 anneals and pushes with PET-MAD proposed nothing that r²SCAN put 0.01 eV lower. r²SCAN then relaxed its atoms and its period. A real interface has many local structures, and this is only one.", "method": "Plane-wave PAW DFT, with waves that fade out about a cutoff of 510 eV and end at 561, the one k-point (¼, ¼, ¼) and 0.01 eV of Gaussian smearing. The meta-GGA r²SCAN and the screened hybrid HSE06 each relaxed all the atoms, at a fixed lattice. A layer's band edges are calculated apart, in the same functional on a k-mesh, and lined up by the potential at its inner atoms. They are the bulk material's, and lack a thin layer's confinement, though a monolayer's are those of the lone sheet. A crystal's have r²SCAN's shift from spin–orbit coupling, which nothing else has, and a glass's lie in the tails of its bands. The edges of Ge are its own crystal's, unstrained, over the whole zone and with r²SCAN's shift from spin–orbit coupling. The edges of amorphous GeO₂ are the mean highest filled and lowest empty levels of 6 bulk cells of about 110 atoms, less any on an atom that lacks a bond. They lie in its bands' tails, lack spin–orbit coupling, and in HSE06 scatter by 0.08 and 0.06 eV. Learned potentials quenched those cells, which were picked from more for a low energy and a wide gap, and DFT relaxed them.", "known_errors": "Against 36 measured valence offsets at insulators, HSE06 was 0.73 eV off on average (36% of their size), mostly too low. That missed our marks, but beat predicting no change between like cases. Against 21 measured barriers for electrons, counted from either edge of the channel, HSE06 was 0.62 eV off on average (19% of their size). That missed our marks, but beat predicting no change between like cases. Laboratories differ by over 1 eV on several of these pairs, and many samples have an interlayer that these stacks lack. This stack's HSE06 barrier for holes from Ge into amorphous GeO₂, as a mean over its interfaces, is 0.64 eV (16%) under the median of 3 laboratories' measurements, which span 0.9 eV. So small an interface with a glass has a dipole of its own: over the unstrained models of SiO₂ on Si(001), HSE06's barrier for holes runs from 3.4 to 4.1 eV, a range of 18%. G₀W₀'s edges aren't shown to be better than the hybrids'.", "band_offsets": [{"at": "interface 1, Ge(001) under GeO₂", "from": "Ge", "into": "amorphous GeO₂", "barrier for holes, eV": {"HSE06": 3.55, "HISS": 4.05, "TASK": 3.13, "r²SCAN": 2.88}, "barrier for electrons, eV": {"HSE06": 0.97, "HISS": 1.3, "TASK": 1.37, "r²SCAN": 0.79}}, {"at": "interface 2, Ge(001) under GeO₂", "from": "Ge", "into": "amorphous GeO₂", "barrier for holes, eV": {"HSE06": 3.17, "HISS": 3.66, "TASK": 2.77, "r²SCAN": 2.48}, "barrier for electrons, eV": {"HSE06": 1.35, "HISS": 1.69, "TASK": 1.73, "r²SCAN": 1.2}}], "layers": [{"material": "Ge", "heights_angstrom": [0.0, 17.8], "bulk_gap_eV": {"HSE06": 0.67, "HISS": 0.93, "TASK": 0.73, "r²SCAN": 0.26}, "the edges' shifts by G₀W₀ from HSE06, in the bulk crystal, eV": {"valence": -0.51, "conduction": -0.39}, "HSE06's slope of an electron's energy along z, eV/nm, by a fit that is drawn towards zero where the sites scatter": 0.04}, {"material": "amorphous GeO₂", "heights_angstrom": [17.8, 28.6], "bulk_gap_eV": {"HSE06": 5.19, "HISS": 6.28, "TASK": 5.23, "r²SCAN": 3.94}, "HSE06's slope of an electron's energy along z, eV/nm, by a fit that is drawn towards zero where the sites scatter": 0.29}], "this_cell's_own_gap_at_its_k_point_eV": {"HSE06": 1.38, "HISS": 1.66, "TASK": 1.39, "r²SCAN": 0.97}, "structure_in_HSE06": {"lattice_angstrom": [[11.353, 0.0, 0.0], [0.0, 11.353, 0.0], [0.481, -0.381, 28.572]], "symbols": ["Ge", "Ge", "Ge", "Ge", "Ge", "Ge", "Ge", "Ge", "Ge", "Ge", "Ge", "Ge", "Ge", "Ge", "Ge", "Ge", "Ge", "Ge", "Ge", "Ge", "Ge", "Ge", "Ge", "Ge", "Ge", "Ge", "Ge", "Ge", "Ge", "Ge", "Ge", "Ge", "Ge", "Ge", "Ge", "Ge", "Ge", "Ge", "Ge", "Ge", "Ge", "Ge", "Ge", "Ge", "Ge", "Ge", "Ge", "Ge", "Ge", "Ge", "Ge", "Ge", "Ge", "Ge", "Ge", "Ge", "Ge", "Ge", "Ge", "Ge", "Ge", "Ge", "Ge", "Ge", "Ge", "Ge", "Ge", "Ge", "Ge", "Ge", "Ge", "Ge", "Ge", "Ge", "Ge", "Ge", "Ge", "Ge", "Ge", "Ge", "Ge", "Ge", "Ge", "Ge", "Ge", "Ge", "Ge", "Ge", "Ge", "Ge", "Ge", "Ge", "Ge", "Ge", "Ge", "Ge", "Ge", "H", "H", "Ge", "H", "H", "Ge", "H", "O", "H", "Ge", "Ge", "Ge", "Ge", "Ge", "Ge", "Ge", "Ge", "Ge", "Ge", "Ge", "Ge", "Ge", "Ge", "Ge", "Ge", "Ge", "Ge", "Ge", "Ge", "Ge", "Ge", "Ge", "Ge", "Ge", "O", "O", "O", "O", "O", "O", "O", "O", "O", "O", "O", "O", "O", "O", "O", "O", "O", "O", "O", "O", "O", "O", "O", "O", "O", "O", "O", "O", "O", "O", "O", "O", "O", "O", "O", "O", "O", "O", "O", "O", "O", "O", "O", "O", "O", "O", "O", "O", "O", "O", "O", "O", "O", "O", "O", "O", "O", "O", "O", "O", "O", "O"], "positions_angstrom": [[1.97, 1.65, 1.46], [4.28, 4.03, 1.53], [2.03, 7.43, 1.3], [3.85, 9.17, 1.51], [7.2, 1.36, 1.33], [10.19, 4.36, 1.54], [7.45, 7.12, 1.67], [9.76, 9.48, 1.33], [0.18, 2.75, 2.77], [3.04, 11.18, 2.73], [0.19, 8.39, 2.67], [2.94, 5.64, 2.76], [5.91, 2.78, 2.84], [8.6, 11.19, 2.67], [5.73, 8.35, 2.87], [8.74, 5.6, 3.04], [1.55, 4.2, 4.21], [4.48, 1.25, 4.17], [1.52, 9.87, 4.16], [4.39, 6.91, 4.29], [7.26, 4.16, 4.32], [10.07, 1.26, 4.1], [7.18, 9.86, 4.18], [10.21, 7.04, 4.28], [0.11, 11.25, 5.6], [3.02, 2.72, 5.54], [0.2, 5.58, 5.7], [2.96, 8.42, 5.59], [5.85, 11.25, 5.67], [8.71, 2.69, 5.61], [5.81, 5.54, 5.72], [8.67, 8.46, 5.58], [1.57, 1.33, 6.97], [4.39, 4.1, 7.07], [1.6, 7.0, 7.08], [4.4, 9.82, 7.03], [7.28, 1.31, 7.07], [10.1, 4.14, 7.04], [7.27, 7.02, 7.01], [10.06, 9.84, 7.05], [0.18, 2.73, 8.44], [2.97, -0.09, 8.4], [0.14, 8.41, 8.45], [3.01, 5.56, 8.49], [5.84, 2.71, 8.47], [8.67, -0.1, 8.5], [5.84, 8.42, 8.44], [8.67, 5.58, 8.41], [1.57, 4.14, 9.9], [4.39, 1.3, 9.85], [1.58, 9.83, 9.83], [4.45, 6.99, 9.88], [7.26, 4.18, 9.84], [10.12, 1.32, 9.88], [7.24, 9.83, 9.9], [10.07, 6.98, 9.86], [0.19, -0.13, 11.28], [3.01, 2.72, 11.3], [11.49, 5.57, 11.28], [3.02, 8.44, 11.26], [5.77, -0.12, 11.28], [8.7, 2.79, 11.24], [5.85, 5.55, 11.29], [8.66, 8.39, 11.3], [1.62, 1.25, 12.72], [4.42, 4.15, 12.73], [1.59, 7.01, 12.63], [4.38, 9.83, 12.77], [7.2, 1.4, 12.57], [10.1, 4.16, 12.74], [7.23, 6.97, 12.72], [10.13, 9.81, 12.68], [11.57, 2.68, 14.08], [2.99, -0.12, 14.27], [11.58, 8.39, 14.12], [2.96, 5.61, 14.08], [5.85, 2.72, 14.14], [8.62, -0.03, 13.88], [5.78, 8.37, 14.14], [8.67, 5.6, 14.15], [1.62, 4.12, 15.48], [4.52, 1.26, 15.64], [1.55, 9.77, 15.72], [4.27, 7.02, 15.61], [7.26, 4.17, 15.55], [10.06, 1.25, 15.37], [7.31, 9.86, 15.3], [10.18, 6.96, 15.55], [10.89, 10.77, 16.71], [3.33, 3.03, 16.9], [11.35, 5.26, 16.88], [2.95, 8.4, 17.28], [6.02, 11.13, 16.89], [8.94, 2.88, 16.78], [5.64, 5.45, 16.87], [9.17, 8.95, 16.55], [4.7, 9.72, 18.38], [6.91, 0.63, 17.8], [0.59, 5.64, 18.21], [8.87, 3.6, -0.34], [11.16, 5.43, 1.04], [4.33, 9.3, 0.08], [9.55, -0.28, 24.9], [9.54, 0.99, 25.72], [3.41, 2.88, 23.64], [3.93, 3.58, 24.04], [2.11, 2.25, 24.61], [6.58, 0.12, 24.65], [3.19, 6.94, 24.55], [9.24, 6.71, 24.6], [6.47, 5.79, -0.12], [6.58, 1.92, 22.11], [7.1, 8.01, 26.53], [11.28, 1.07, 22.65], [2.62, 2.95, 20.04], [11.23, 4.31, 25.99], [10.97, 3.87, 21.3], [3.99, 0.22, 20.91], [5.51, 4.41, 20.7], [2.66, 0.17, 27.09], [6.37, 7.21, 19.72], [9.2, 8.39, 19.66], [5.94, 10.93, 27.56], [4.44, 9.5, 23.19], [6.12, 7.17, 23.78], [0.96, 7.98, 19.79], [8.25, 3.02, 19.82], [1.26, 7.01, -1.14], [0.43, 6.72, 22.77], [11.54, 9.46, 26.92], [11.09, 10.77, 19.9], [6.04, 8.22, 25.18], [8.04, 1.91, 21.15], [3.97, 11.07, 19.26], [2.9, 1.56, 21.05], [4.67, 6.14, 23.97], [10.92, 5.39, 22.1], [10.71, 2.71, 22.56], [5.61, 0.7, 21.34], [0.98, 3.53, 24.91], [1.11, 9.71, 19.67], [7.94, 10.39, 24.61], [10.84, 9.92, 28.45], [3.86, 4.15, 20.27], [2.1, 7.43, 18.56], [9.73, 9.83, 20.49], [1.24, 7.56, 21.46], [1.13, 3.74, 20.45], [10.37, 3.02, 26.81], [8.43, 8.81, 18.16], [5.06, 10.82, 24.14], [10.12, -0.05, 23.26], [10.04, 5.25, 25.12], [6.28, 0.17, 29.15], [5.89, 3.53, 22.17], [10.68, 7.49, 19.33], [6.98, 1.54, 23.74], [2.53, 2.46, 18.38], [6.43, 0.67, 26.3], [8.62, 1.65, 28.56], [3.64, 2.45, 29.43], [6.9, 9.45, 27.49], [3.07, 6.7, 26.28], [6.76, 3.91, 19.56], [10.09, 4.1, 17.29], [10.45, 7.53, 23.6], [5.64, 6.13, 20.9], [0.84, 5.12, 27.21], [1.68, 10.23, 26.48], [4.49, 4.24, 17.49], [4.2, 10.78, 27.46], [3.53, 10.23, 21.91], [6.41, 6.61, 27.29], [9.06, 7.86, 29.39], [3.25, 8.63, 24.12], [8.11, 4.34, 27.69], [10.46, 9.78, 25.62], [11.84, 7.76, 26.95], [1.8, 0.66, 28.52], [2.8, 1.53, 26.04], [6.39, 6.42, 18.16], [8.46, 2.16, 18.32], [5.52, 8.72, 19.6], [5.48, 4.47, 28.72], [7.96, 7.45, 20.42], [5.69, 8.4, 22.59], [9.65, 3.98, 20.18], [11.54, 0.68, 20.97], [1.33, 1.0, 23.68], [1.72, 6.27, 23.87], [8.73, 7.62, 26.02], [10.82, 0.14, 18.34], [7.71, 6.41, 23.71]]}, "run_times": ["r²SCAN relaxation (193 atoms): 119 s on 16 vCPUs (AMD EPYC).", "r²SCAN single point with a search for lower states in the DFT code (193 atoms): 159 s on 16 vCPUs (AMD EPYC).", "HSE06 relaxation (193 atoms): 317 s on 32 vCPUs (AMD EPYC).", "HSE06 single point with a search for lower states in the DFT code (193 atoms): 48 s on one H200.", "HISS single point with a search for lower states in the DFT code (193 atoms): 60 s on one H200.", "TASK single point with a search for lower states in the DFT code (193 atoms): 150 s on 16 vCPUs (AMD EPYC)."]}